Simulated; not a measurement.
{"what": "The least recoil energy that knocks S off a surface, as in sputtering and in the ion step of plasma atomic layer etching", "surface": "bare Mo(110), then modified (added S: 12 in the cell, or 14.3 per nm²)", "kick": "It's given to the S atom, along the outward normal.", "series": "Other records change the material, its ending, the modifier, its coverage, the kicked atoms or the angle.", "method": "Born–Oppenheimer molecular dynamics in plane-wave PAW DFT, with r²SCAN in VASP, a cutoff of 400 eV and no dipole correction. It has a shifted 2×2 mesh, Gaussian smearing of 0.2 eV, whose free energy it follows, and the PAW files Mo and S.", "search": "The kicked atoms are given one common velocity, and the rest start still, at 0 K. Velocity Verlet moves them on VASP's forces, with no thermostat and a time step that keeps each move under about 0.1 Å. As bonds stretch, the electrons are solved again from spin-polarised starts, and a lower state is taken. A trial near the threshold then goes back to about where that state became the lower. The energy that it still gains is added to the outward motion of the kicked atoms and their ligands. A trial ends once the leading atom has turned back, or has come clear, with whatever it carries, by 2.5 Å more than the covalent radii's sum and at least 4 Å, or by 0.8 Å less once it's over the whole slab and pulled by under 0.2 eV/Å. One that does neither in 1.6 ps or 700 steps, or that nears the slab's next image, counts as not leaving. One that is clear counts as leaving if it has energy to spare. That is its kinetic energy along the normal, less the binding that remains and the numerical drift of the total energy, of which a hot molecule, or one with atoms that weren't kicked, is charged only its rise's share. The binding comes from the slab and the fragment calculated apart, each neutral and as it stands. Kicks are tried until one that takes it off and one that doesn't lie within 6%. That assumes that a stronger kick never does less, which can fail where the atom runs into others or can take them with it. Where that seemed likely, a weaker kick was tried too.", "limits": "This is one site and one direction, and counts only the first flight. What leaves is taken to be neutral, and the electrons stay in their lowest state that was found. Their total spin is free to change, which a real flight may be too quick for, and would then cost more. There are no vibrations, which would spread the threshold, and no spin–orbit coupling, which would lower it for a heavy open-shell atom. It isn't the ion energy at which sputtering begins, since an ion passes on only part of its energy, and that has to be turned outwards.", "check_against_measurements": "Three thresholds in r²SCAN were checked against electron-beam damage. A threshold's largest part is the energy to free an atom, which was checked by 24 elements' cohesive energies, without zero-point or spin–orbit terms. In r²SCAN those are a mean of 0.36 eV (6%) off, and the differences between elements 0.51 eV (25%), of which 94% have the right sign. The three thresholds meet the marks that were set beforehand, but those differences miss theirs, of 20%, so a comparison between elemental solids is rough. Its bonds to other elements weren't checked.", "slab": "Mo₆₀S₁₂, over 84 Å². The slab was cut from the bulk crystal, with 5 atomic layers. The lowest 2 are held at the bulk's places. The modified layer is the lowest, in r²SCAN+rVV10 in our DFT code, of those that learned potentials proposed after 24,232 trial structures. A plasma leaves a layer that is less ordered, and often thicker. Its lattice is r²SCAN+rVV10's, from our DFT code. Its free atoms were relaxed in r²SCAN in VASP, to a largest force of 0.04 eV/Å.", "threshold_in_r²SCAN": {"eV": 6.07, "between_eV": [5.906, 6.231], "found": "as the middle of those two kicks, to within 2.7%", "the_S_leaves_just_above_it_as": "S", "ratio_to_the_frozen_removal_energy": 1.31}, "the_kicked_atoms": {"about": "In r²SCAN, before the kick. Bonds are judged by distance, up to 1.25 times the covalent radii's sum, but none is counted between a compound's cations, and only one for an H on a non-metal. Bader's charges scatter by about 0.1 e between like atoms.", "kicked_mass_Da": 32.1, "depth_of_the_S_under_the_highest_atom_Å": 0.0, "bonds_to_the_rest_Å": {"S–Mo": [2.13]}, "Bader_charges_e": {"the_kicked_S": -0.46, "mean_of_the_atoms_that_hold_it": {"Mo": 1.23}}}, "frozen_removal_energy": {"about": "The energy to take the kicked atoms far away with every atom frozen, theirs and the slab's, as single points on the r²SCAN structure. The slab and the free atoms are each neutral, and each the lowest that a few starting spins led to. The other methods start from r²SCAN's electronic states, and only rVV10 has long-range dispersion. Nothing relaxes, so it's more than a desorption energy.", "eV": {"r²SCAN": 4.64, "r²SCAN+rVV10": 4.78, "PBEsol": 5.24, "RPBE": 4.46}, "the_methods": "agree that it costs energy", "spread_eV": 0.77, "spread_%_of_r²SCAN's": 16.6, "moments_in_r²SCAN_μB": {"free S": 2, "the slab that is left": 1.54}, "note": "The slab that is left has 1.1 μB in PBEsol and 1.2 μB in RPBE."}, "trials_in_r²SCAN": [{"kick_eV": 5.906, "outcome": "the S turned back", "after_fs": 169, "steps_calculated": 57, "highest_rise_Å": 2.97, "gained_by_changes_of_spin_state_eV": 0.03, "drift_of_the_total_energy_%_of_the_kick": -0.3}, {"kick_eV": 6.231, "outcome": "S leaves", "after_fs": 135, "steps_calculated": 52, "highest_rise_Å": 3.65, "kinetic_energy_along_the_normal_eV": 0.24, "binding_that_remains_eV": 0.15, "spare_eV": 0.12, "gained_by_changes_of_spin_state_eV": 0.03, "drift_of_the_total_energy_%_of_the_kick": -0.5}, {"kick_eV": 6.8, "outcome": "S leaves", "after_fs": 93, "steps_calculated": 45, "highest_rise_Å": 3.54, "kinetic_energy_along_the_normal_eV": 1.1, "binding_that_remains_eV": 0.16, "spare_eV": 0.97, "gained_by_changes_of_spin_state_eV": 0.01, "drift_of_the_total_energy_%_of_the_kick": -0.5}], "the_slowest_flight_that_left": {"about": "In r²SCAN, after the kick of 6.231 eV. The rise, the kinetic energy and the pull are along the normal, for the centre of mass of the kicked atoms with any ligands that hung on them, less any that have broken away. Their moment is that within the PAW spheres, which hold only part of it.", "columns": ["fs", "rise_Å", "kinetic_energy_eV", "the_cell's_potential_energy_eV", "pull_back_eV_per_Å", "moment_μB"], "rows": [[8.89, 0.53, 5.1, 1.07, 3.45, 0.0], [19.31, 1.05, 3.49, 2.39, 2.64, 0.6], [31.59, 1.56, 2.31, 3.29, 2.0, 0.74], [45.98, 2.04, 1.48, 3.95, 1.48, 0.84], [65.74, 2.55, 0.84, 4.53, 1.01, 0.91], [92.46, 3.06, 0.44, 4.98, 0.54, 0.96], [127.18, 3.55, 0.26, 5.21, 0.22, 1.01]], "hardest_pull_eV_per_Å": 3.68, "at_a_rise_of_Å": 0.7, "as_S_comes_clear": {"angle_from_the_normal_deg": 56, "kinetic_energy_of_its_sideways_motion_eV": 0.54, "kinetic_energy_of_the_slab_eV": 0.22, "largest_move_of_an_atom_of_the_slab_Å": 0.5}}, "least_energy_of_a_particle_that_could_give_the_kick": {"about": "By the kinematics of one elastic head-on collision, from the r²SCAN threshold. They hold only for one direct hit from behind the atom, as by an electron that has crossed a thin foil, and aren't thresholds for a plasma's ions.", "an_ion_eV": {"He": 15.4, "Ne": 6.4, "Ar": 6.14, "Kr": 7.58, "Xe": 9.62}, "an_electron_keV": 82.1}, "tests_of_the_method": {"The frozen removal energy in r²SCAN on a shifted 4×4 mesh": {"eV": 4.64, "difference_eV": 0.0, "difference_%": 0.0}}, "structure": {"about": "In Å, with atoms counted from 0.", "cell": [[10.428, 0.0, 0.0], [-3.792, 8.044, 0.0], [0.0, 0.0, 27.4]], "symbols": ["Mo", "Mo", "Mo", "Mo", "Mo", "Mo", "Mo", "Mo", "Mo", "Mo", "Mo", "Mo", "Mo", "Mo", "Mo", "Mo", "Mo", "Mo", "Mo", "Mo", "Mo", "Mo", "Mo", "Mo", "Mo", "Mo", "Mo", "Mo", "Mo", "Mo", "Mo", "Mo", "Mo", "Mo", "Mo", "Mo", "Mo", "Mo", "Mo", "Mo", "Mo", "Mo", "Mo", "Mo", "Mo", "Mo", "Mo", "Mo", "Mo", "Mo", "Mo", "Mo", "Mo", "Mo", "Mo", "Mo", "Mo", "Mo", "Mo", "Mo", "S", "S", "S", "S", "S", "S", "S", "S", "S", "S", "S", "S"], "positions": [[-0.474, 4.692, 2.0], [0.0, 7.373, 2.0], [1.422, 0.67, 2.0], [1.896, 3.352, 2.0], [2.37, 6.033, 2.0], [4.266, 2.011, 2.0], [4.74, 4.692, 2.0], [5.214, 7.373, 2.0], [6.636, 0.67, 2.0], [7.11, 3.352, 2.0], [-2.844, 6.033, 2.0], [-0.948, 2.011, 2.0], [0.948, 5.362, 4.223], [5.214, 0.0, 4.223], [2.844, 1.341, 4.223], [3.318, 4.022, 4.223], [3.792, 6.703, 4.223], [5.688, 2.681, 4.223], [6.162, 5.362, 4.223], [0.0, 0.0, 4.223], [8.058, 1.341, 4.223], [-1.896, 4.022, 4.223], [-1.422, 6.703, 4.223], [0.474, 2.681, 4.223], [2.349, 6.022, 6.443], [6.642, 0.675, 6.428], [4.274, 2.031, 6.472], [4.742, 4.685, 6.448], [5.209, 7.372, 6.436], [7.116, 3.343, 6.468], [-2.843, 6.03, 6.427], [1.439, 0.672, 6.434], [-0.941, 2.009, 6.425], [-0.492, 4.682, 6.461], [-0.001, 7.384, 6.419], [1.889, 3.353, 6.448], [3.713, 6.717, 8.628], [8.069, 1.413, 8.674], [5.702, 2.654, 8.728], [6.184, 5.282, 8.642], [0.009, 0.0, 8.606], [-1.903, 3.995, 8.682], [-1.457, 6.681, 8.709], [2.837, 1.398, 8.613], [0.519, 2.657, 8.716], [0.931, 5.321, 8.618], [5.251, 0.018, 8.698], [3.316, 4.047, 8.756], [3.227, 8.437, 10.998], [-0.88, 1.753, 10.869], [7.145, 3.34, 11.041], [-2.99, 6.182, 10.883], [1.701, 0.762, 11.025], [-0.601, 4.523, 10.895], [-0.532, 6.632, 12.445], [4.438, 1.919, 11.008], [1.841, 3.409, 10.853], [1.899, 6.148, 11.06], [1.602, 0.634, 14.007], [4.699, 4.859, 10.803], [8.172, 4.869, 12.709], [5.232, 0.181, 12.659], [0.578, 1.821, 15.454], [5.355, 3.476, 12.591], [-1.379, -0.839, 10.31], [0.011, -0.109, 12.504], [2.745, 2.145, 12.698], [-0.083, 7.604, 10.38], [4.221, 9.854, 12.661], [0.993, 4.707, 12.787], [3.773, 6.419, 12.474], [-0.998, 6.993, 14.806]], "held_atoms": [0, 1, 2, 3, 4, 5, 6, 7, 8, 9, 10, 11, 12, 13, 14, 15, 16, 17, 18, 19, 20, 21, 22, 23], "kicked_atoms": [62], "direction_of_the_kick": [0, 0, 1], "moves_of_over_0.2_Å_by_the_end_of_the_trial_at_6.231_eV": {"Mo 54": [-0.13, 0.06, 0.16], "Mo 58": [-0.05, 0.08, 0.49], "S 62": [1.4, -1.61, 3.65], "S 65": [0.18, 0.12, 0.14], "S 66": [-0.18, -0.03, 0.14], "S 71": [0.07, 0.07, 0.22]}}, "run_times": ["r²SCAN relaxation in VASP (72 atoms): 1,295 s on 32 vCPUs (Intel Xeon).", "single point in VASP (r²SCAN), 6 runs (71 to 72 atoms): 274 to 6,700 s each on 32 vCPUs (AMD EPYC, Intel Xeon).", "single points of a free atom or molecule in VASP, in several spin states (r²SCAN) (1 atoms): 117 s on 16 vCPUs (AMD EPYC).", "a leg of a r²SCAN trajectory in VASP, 11 runs (72 atoms): 2,607 to 9,945 s each on 32 vCPUs (AMD EPYC, Intel Xeon).", "single points in VASP (r²SCAN, r²SCAN+rVV10, PBEsol, RPBE), 2 runs (71 to 72 atoms): 536 to 2,302 s each on 32 vCPUs (AMD EPYC, Intel Xeon).", "single points of a free atom or molecule in VASP, in several spin states (r²SCAN, r²SCAN+rVV10, PBEsol, RPBE) (1 atoms): 101 s on 16 vCPUs (AMD EPYC).", "r²SCAN single point in VASP, with Bader's charges by critic2 (72 atoms): 496 s on 32 vCPUs (AMD EPYC)."]}